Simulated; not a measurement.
{"formula": "CoNiIr2", "space_group": "I-4m2", "property": "magnetic ground state among collinear orders", "method": {"name": "r²SCAN", "program": "our DFT code", "known_error": "On metals of V to Ni other than oxides and halides in our tests, it told rightly whether a magnet has a net moment or is an antiferromagnet in 82 of 96, made strong magnets' net moments 14% too large on average, and gave moments to 13 of 22 that have no magnetic order. Its competing phases and elements may have used any of our builds. Put on one zero, their energies agreed within 0.13 meV per atom in nine of ten, but about one magnetic run in fifty ended in another state."}, "notes": ["The moments are spins alone, and a site's is that within a sphere whose radius is about 0.4 of its atom's shortest bond.", "A label such as Ir1 counts that element's sites, in the structure's order.", "The values with spin–orbit coupling rest on a further run, with no atom moved and the spins started along c. All the others leave it out.", "r²SCAN puts the magnetic metals Cr, Fe and Co too low in energy beside many of their compounds, so one that has been made can seem unstable, most of all where that element is among its competing phases.", "Plain r²SCAN's moments in the antiferromagnetic metals that we tested were about right where the measured ones are large, but 1 to 2 μB too high where those are about 2 μB or less. Plain r²SCAN also gives moments, small or large, to many metals that have no magnetic order."], "caution": "Some of these results are doubtful; see the notes after them.", "structure": {"cell": {"a": 3.661, "c": 7.478}, "sites": [["Co", "2a", 0, 0, 0], ["Ni", "2c", 0, 0.5, 0.25], ["Ir", "2b", 0, 0, 0.5], ["Ir", "2d", 0, 0.5, 0.75]], "relaxed_in": "r²SCAN", "starting_structure": "a calculated one from the Alexandria database"}, "values": {"magnetic_order": "antiferromagnetic", "kind_of_order_is_decided_in_this_method": true, "net_moment_μB_per_formula_unit": 0.0, "site_moments_μB": {"Co": [1.89, -1.89], "Ir1": [0.15, -0.15], "Ir2": [0.05, -0.05]}, "with_spin_orbit": {"sizes_of_spin_moments_μB": {"Co": 1.88, "Ir": 0.09}}, "without_it_on_the_same_k_points": {"sizes_of_spin_moments_μB": {"Co": 1.9, "Ir": {"from": 0.05, "to": 0.15}}}, "list_of_orders": [{"order": "the ground state's order (spins opposed in half of the Co–Co pairs at 3.66 Å and half at 4.56 Å)", "energy_meV_per_magnetic_atom": -52}, {"order": "parallel spins", "energy_meV_per_magnetic_atom": 0}, {"order": "spins opposed in half of the Co–Co pairs at 3.66 Å and 1/4 at 4.56 Å", "energy_meV_per_magnetic_atom": 7.5}, {"order": "spins opposed in half of the Co–Co pairs at 3.66 Å and 3/4 at 4.56 Å", "energy_meV_per_magnetic_atom": 13.5}, {"order": "spins opposed in all of the Co–Co pairs at 3.66 Å and half at 4.56 Å", "energy_meV_per_magnetic_atom": 101}]}, "ground_state": {"method": "r²SCAN", "program": "our DFT code", "energy_above_hull_meV_per_atom": 35}, "repeats": [{"of": "relaxation and ground state", "report": ["VASP relaxed CoNiIr₂ again in r²SCAN, from our DFT code's structure but with its own starting spins, with VASP's own PAW files and energies of the elements. Our DFT code's values are in brackets.", "It has space group I-4m2, with a = 3.661 Å (3.661 Å), c = 7.472 Å (7.478 Å).", "Formation energy: 0.021 eV per atom (0.021).", "Volume: 12.52 Å³ per atom (12.52).", "Gap: 0.00 eV (0.00).", "Net moment: 0.00 μB per formula unit (0.00).", "Largest site moment: 1.90 μB (1.89).", "Magnetism: antiferromagnetic, with no net moment. Spins are opposed in half of the Co–Co pairs at 3.66 Å and in half at 4.55 Å. The spins form alternating (101) layers, 3.3 Å apart. The moments within atomic spheres, whose radii are about 0.4 of each atom's shortest bond and so grow with it, are Co ±1.90, Ir1 ±0.15, Ir2 ±0.05 μB.", "This is the lowest state found from eight collinear starts. On the structure relaxed from parallel spins, rougher runs with fewer k-points give the states these energies in meV per Co, by the share of Co–Co pairs that are opposed: this order (half at 3.66 Å and half at 4.56 Å), −67; parallel, 0; half at 3.66 Å and 3/4 at 4.56 Å, +13.6; none at 3.66 Å and all at 4.56 Å, +21; all at 3.66 Å and half at 4.56 Å, +94. With each relaxed and with the full k-points, this state lies 63 meV per Co below parallel spins. The list leaves out the state without moments, which lies at +207."], "run_times": {"this_calculation": ["VASP, r²SCAN single point, 8 runs (light settings): from 93 s (4 atoms, 5×5×5 k-mesh, spin-polarised) to 20 min (8 atoms, 300 k-points, spin-polarised) on 4 vCPUs (AMD EPYC), summing to 52 min.", "VASP, r²SCAN single point, 6 runs (spin-polarised): from 6.2 min (8 atoms, 300 k-points, light settings) to 39 min (16 atoms, 216 k-points, light settings) on 16 vCPUs (AMD EPYC), summing to 1.8 h.", "The learned potential PET-OMat, finite-difference Hessian to precondition DFT's relaxation, 5 runs: from 9 s (4 atoms) to 11 s (8 atoms) on 4 vCPUs (AMD EPYC), summing to 49 s.", "VASP, r²SCAN relaxation, 5 runs (spin-polarised): from 2.5 min (4 atoms, 400 k-points, 2 steps) to 19 min (8 atoms, 192 k-points, 3 steps) on 16 vCPUs (AMD EPYC), summing to 58 min.", "VASP, r²SCAN single point with band energies (8 atoms, 480 k-points, bands at 315 k-points, spin-polarised): 87 min on 16 vCPUs (AMD EPYC).", "Together these used 71 vCPU-hours."]}}], "notes_on_the_results": {"notes": ["By their coarse meshes of k-points, the list's energies can be several meV off.", "Spins are opposed in half of the Co–Co pairs at 3.66 Å and in half at 4.55 Å. The spins form alternating (101) layers, 3.3 Å apart.", "This is the lowest state found from eight collinear starts. The list's distances and energies, per Co, are from rougher runs with fewer k-points, on the structure relaxed from parallel spins. With the two compared states relaxed and with the full k-points, this state lies 65 meV per Co below parallel spins. The list leaves out further states, from +25 up."]}}